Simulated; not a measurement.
{"formula": "Cs4CaCd3Br12", "space_group": "Im-3m", "property": "electric field gradients and quadrupole couplings", "method": {"name": "r²SCAN+rVV10", "program": "dft", "known_error": "In our tests on 74 crystals, 83 quadrupole couplings of various elements lay typically 10% from the measured ones, and within 25% four times in five, though small ones can be far off."}, "notes": ["The gradients are for atoms at rest. Vzz is the tensor's principal value of largest size. A coupling is the size of eQVzz/h, for the isotope's tabulated quadrupole moment Q (Stone, IAEA, INDC(NDS)-0833, 2021). A site's number counts its element's sites in the structure's order.", "The remaining notes are on the crystal's structure and ground state.", "The gap of a halide in r²SCAN+rVV10 is typically 25 to 35% too narrow, by our tests."], "structure": {"cell": {"a": 11.065}, "sites": [["Cs", "8c", 0.25, 0.25, 0.25], ["Ca", "2a", 0, 0, 0], ["Cd", "6b", 0, 0.5, 0.5], ["Br", "12d", 0.25, 0, 0.5], ["Br", "12e", 0.2545, 0, 0]], "relaxed_in": "r²SCAN+rVV10", "starting_structure": "a calculated one from the Alexandria database"}, "values": {"sites": {"Cs": {"Vzz_1e21_V_per_m2": 0.71, "asymmetry": 0.0, "isotope": "133Cs", "quadrupole_coupling_size_MHz": 0.059, "highest_NQR_line_MHz": 0.013}, "Ca": {"Vzz_1e21_V_per_m2": 0.0}, "Cd": {"Vzz_1e21_V_per_m2": -1.92, "asymmetry": 0.0}, "Br1": {"Vzz_1e21_V_per_m2": 26.6, "asymmetry": 0.0, "Vzz_axis": "along ⟨100⟩ (towards a neighbouring Cd)", "isotope": "79Br", "quadrupole_coupling_size_MHz": 199, "highest_NQR_line_MHz": 99.4}, "Br2": {"Vzz_1e21_V_per_m2": 18.3, "asymmetry": 0.0, "Vzz_axis": "along ⟨100⟩ (along its bonds to Ca and Cd)", "isotope": "79Br", "quadrupole_coupling_size_MHz": 137, "highest_NQR_line_MHz": 68.3}}}, "ground_state": {"method": "r²SCAN+rVV10", "program": "dft", "energy_above_hull_meV_per_atom": 15, "magnetic_order": "none"}, "notes_on_the_results": {"notes": ["By Löwdin's projections, Br1's p orbital along the axis of Vzz holds 1.78 electrons, and the two across it 1.90 each on average; Br2's p orbital along the axis of Vzz holds 1.77 electrons, and the two across it 1.87 each on average. These counts move charge from anions to cations, so they compare only between sites with like neighbours, and to about 0.03 electron. In our tests an imbalance of under 0.2 electron followed the gradient poorly."]}, "run_times": {"this_property": ["r²SCAN+rVV10 single point with electric field gradients (20 atoms, 4×4×4 k-mesh): 31 s on 4 vCPUs (Intel Xeon).", "r²SCAN+rVV10 single point (20 atoms, 4×4×4 k-mesh): 40 s on 4 vCPUs (Intel Xeon).", "Together these used 4.7 vCPU-minutes."]}}